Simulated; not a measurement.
{"formula": "Ba2YAuO6", "space_group": "Fm-3m", "property": "lattice thermal conductivity", "of": {"temperature_K": 600}, "method": {"name": "the phonons' Boltzmann equation with three-phonon, four-phonon and isotope scattering, and wave-like tunnelling between branches, on forces from r²SCAN", "program": "The DFT code, phono3py 4.13 and FourPhonon 1.3, with our own scripts for the force constants", "known_error": "In our test of r²SCAN near 300 K on 7 crystals with such strongly damped phonons, it was typically a factor of 1.4 from the measured value, and mostly too low."}, "notes": ["The crystal is taken as perfectly ordered, and any mixing of its elements on one kind of site, as in a solid solution, would usually lower the conductivity, and greatly if their masses differ widely.", "The conductivity is a mean over directions, for the perfect lattice as it is at 0 K, whether or not that survives to this temperature.", "The force constants were fitted to the forces in 52 randomly displaced supercells, with Born charges found by perturbation theory with r²SCAN.", "The strongest bonds set the cubic forces' share, which says little of a loosely held atom.", "The carriers' medians are weighted by the heat that each mode carries, and that of the free path needn't be the product of the other two. These medians follow whichever modes still carry the heat, so more scattering can raise them.", "Branches are counted from the lowest at each wavevector.", "The phonons' mesh has 729 wavevectors, and a listed mode's share of the heat is that of all its equivalent wavevectors together. The modes nearest Γ also stand for the longer waves that the mesh misses, so their shares, and those of the lowest frequencies, depend on the mesh. The four-phonon rates are sampled at random, so the lifetime and share of a mode that is scattered mostly that way can be far off.", "Tunnelling between branches is in the conductivity, and is left out of the shares of the heat and of the medians.", "Wavevectors q are in the reciprocal axes of the conventional cell.", "The values leave out spin–orbit coupling.", "The remaining notes are on the crystal's structure and ground state.", "In our tests on compounds of Rh, Ir, Pd, Pt or Au with oxygen or a halogen, the gap in r²SCAN was typically 30 to 50% narrower than HSE06's, which may itself be too wide."], "caution": "Some of these results are doubtful; see the notes after them.", "values": {"conductivity_W_per_m_K": 2.4, "isotopically_pure_conductivity_W_per_m_K": 2.4, "conductivity_in_100_nm_grains_W_per_m_K": 2.1, "frequency_below_which_heat_is_carried_in_100_nm_grains_cm-1": {"50%": 100, "90%": 287}, "percent_of_heat_by_the_lowest_three_branches_in_100_nm_grains": 44, "lattice_thermal_diffusivity_mm2_per_s": 0.9, "isochoric_heat_capacity_MJ_per_m3_K": 2.65, "heat_carriers": {"median_free_path_nm": 3.9, "median_speed_km_per_s": 2.8, "median_lifetime_ps": 1.8, "percent_of_heat_capacity_that_carries_half_the_heat": 2.8}, "frequency_below_which_heat_is_carried_cm-1": {"50%": 80, "90%": 272}, "percent_of_heat_by_frequency_cm-1": {"0 to 50": 27, "50 to 100": 29, "100 to 150": 25, "150 to 200": 5, "200 to 250": 4, "250 to 300": 3, "300 to 350": 4, "over 350": 3}, "percent_of_heat_by_branch": {"1": 16, "2": 17, "3": 18, "4": 3, "5": 1, "6": 5, "7 to 30": 41}, "modes_that_carry_the_most_heat": [{"branch": 3, "at": "q = (1/9, 1/9, 1/9)", "equivalent_wavevectors": 8, "frequency_cm-1": 41, "speed_km_per_s": 5.3, "lifetime_ps": 9.4, "percent_of_heat": 7.3}, {"branch": 3, "at": "q = (2/9, 0, 0)", "equivalent_wavevectors": 6, "frequency_cm-1": 53, "speed_km_per_s": 5.6, "lifetime_ps": 10, "percent_of_heat": 6.2}, {"branch": 1, "at": "q = (1/9, 1/9, 1/9)", "equivalent_wavevectors": 8, "frequency_cm-1": 27, "speed_km_per_s": 3.4, "lifetime_ps": 12, "percent_of_heat": 3.8}, {"branch": 2, "at": "q = (1/9, 1/9, 1/9)", "equivalent_wavevectors": 8, "frequency_cm-1": 27, "speed_km_per_s": 3.4, "lifetime_ps": 12, "percent_of_heat": 3.8}, {"branch": 3, "at": "q = (2/9, 2/9, 0)", "equivalent_wavevectors": 12, "frequency_cm-1": 68, "speed_km_per_s": 4.8, "lifetime_ps": 3.5, "percent_of_heat": 2.6}, {"branch": 2, "at": "q = (1/3, 1/9, 1/9)", "equivalent_wavevectors": 24, "frequency_cm-1": 45, "speed_km_per_s": 2.9, "lifetime_ps": 5.0, "percent_of_heat": 2.5}, {"branch": 2, "at": "q = (2/9, 2/9, 0)", "equivalent_wavevectors": 12, "frequency_cm-1": 45, "speed_km_per_s": 3.1, "lifetime_ps": 7.2, "percent_of_heat": 2.3}, {"branch": 1, "at": "q = (1/3, 1/9, 1/9)", "equivalent_wavevectors": 24, "frequency_cm-1": 43, "speed_km_per_s": 2.8, "lifetime_ps": 4.1, "percent_of_heat": 1.9}], "heat_capacity_weighted_anharmonic_linewidth_percent_of_frequency": 4.5, "that_linewidth_without_four_phonon_scattering_percent": 2.6, "cubic_forces_at_classical_thermal_displacements_percent_of_harmonic": 20, "four_phonon_percent_of_heat_carrying_phonons_scattering": 32, "tunnelling_percent_of_conductivity": 16}, "structure": {"cell": {"a": 8.388}, "sites": [["Ba", "8c", 0.25, 0.25, 0.25], ["Y", "4a", 0, 0, 0], ["Au", "4b", 0.5, 0.5, 0.5], ["O", "24e", 0.2622, 0, 0]], "relaxed_in": "r²SCAN", "starting_structure": "a calculated one from the Open Quantum Materials Database"}, "ground_state": {"method": "r²SCAN", "program": "dft", "energy_above_hull_meV_per_atom": 0, "magnetic_order": "none"}, "notes_on_the_results": {"notes": ["The conductivity would be 69% higher without four-phonon scattering, and 3% lower in the relaxation-time approximation. The rise without four-phonon scattering is more than those collisions' share suggests, partly since it rests on modes with little other scattering, which are sampled coarsely.", "Our own correction for the longest sound waves, which phono3py's mesh samples poorly, gives 10% of the conductivity.", "The grains' walls are taken to scatter every phonon. The conductivity in grains includes 0.38 W/(m K) of tunnelling, which was calculated again with the walls' scattering added to the modes' widths.", "Tunnelling isn't calculated again for the mean values without four-phonon scattering and with one isotope of each element, but is held at 0.38 W/(m K).", "By the fitted force constants, the lowest optical mode at Γ is 56 cm⁻¹, with 100% of its kinetic energy on O; and the lowest mode of the waves that double the cell, at X, is 79 cm⁻¹, moving the atoms mostly along the wavevector, with 100% of its kinetic energy on Ba. A mode can be low because its atoms are heavy, so these shares needn't show which atom is held most loosely.", "At 600 K its phonons are strongly damped. Heat then also shifts their frequencies, which is left out, and can change the value by a third or more.", "A separate calculation of its harmonic spectrum, by frozen waves, found no imaginary mode at its own wavevectors."]}, "run_times": {"this_property": ["Drawing of randomly displaced supercells: 1 s on 4 vCPUs (AMD EPYC).", "r²SCAN single point, 46 runs: from 11 s (30 atoms, 4 k-points) to 32 s (40 atoms, 2×2×2 k-mesh) on 4 vCPUs (AMD EPYC), summing to 14 min.", "r²SCAN single point, 10 runs (50 atoms): from 9 s (2×2×2 k-mesh) to 17 s (12 k-points) on 16 vCPUs, summing to 2.0 min.", "r²SCAN DFPT permittivity and Born charges with their ground state (10 atoms, 5×5×5 k-mesh, 7×7×7 k-mesh for the density and further k-points of its own for the field's response): 35 s on 4 vCPUs (AMD EPYC).", "phono3py and FourPhonon, phonon Boltzmann transport with three-phonon scattering and randomly sampled four-phonon processes, after a fit of force constants to given forces (10 atoms, 729 three-phonon q-points): 53 s on 16 vCPUs (AMD EPYC).", "Together these used 1.8 vCPU-hours."]}}